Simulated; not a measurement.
{"material": "amorphous Ge₂₀Sb₁₅Te₃₇Se₂₈", "nominal_atomic_percent": {"Ge": 20.0, "Sb": 15.0, "Se": 28.0, "Te": 37.0}, "how_its_cells_were_made": "A learned potential (a NEP) cooled 6 melts of about 100 atoms (starting temperature 1200 K) at 0.7 K/ps, under 0.3 GPa, and another, PET-MAD, annealed them. VASP, in r²SCAN+rVV10 without spin, then relaxed each glass's atoms and volume at 0 K. The melts were cooled under a load, which was chosen to bring six trial glasses near their measured densities. So fast a quench leaves more disorder than a real glass has, and the composition may really crystallise or unmix.", "cell": "Number 4 of 6. One cell's values scatter about the glass's.", "atoms_in_the_cell": {"Ge": 20, "Sb": 16, "Se": 28, "Te": 38}, "structure": {"method": "A learned potential's quench, last relaxed in r²SCAN+rVV10 by our DFT code.", "cubic_cell_side_angstrom": 14.877, "positions_angstrom": {"Ge": [[2.77, 5.34, 1.53], [14.2, 9.7, 8.2], [9.75, 5.6, 1.8], [8.67, 12.19, 1.49], [1.76, 7.4, 8.56], [12.91, 11.72, 8.62], [5.55, 8.97, 9.33], [3.28, 0.08, 10.33], [9.1, 11.07, 5.81], [0.85, 7.15, 14.24], [13.96, 5.24, 1.41], [3.25, 2.0, 6.79], [4.44, 3.25, 9.84], [11.25, 11.19, 14.26], [9.46, 12.89, 9.26], [13.12, 5.6, 11.3], [6.85, 5.78, 3.86], [7.25, 5.62, 10.47], [0.63, 11.35, 2.98], [0.86, 14.12, 0.5]], "Sb": [[14.53, 1.89, 2.63], [10.12, 4.27, 5.53], [6.54, 13.6, 4.15], [8.31, 3.61, 13.25], [5.05, 1.3, 13.42], [6.46, 6.24, 14.47], [11.38, 7.81, 8.02], [2.87, 0.04, 4.04], [2.97, 9.73, 6.01], [0.37, 3.07, 9.25], [3.83, 7.91, 12.17], [5.99, 12.59, 8.77], [8.4, 9.41, 14.01], [14.73, 2.47, 13.5], [14.47, 14.42, 9.95], [8.94, 14.51, 12.76]], "Se": [[6.09, 10.31, 7.46], [0.77, 11.2, 5.32], [10.25, 10.25, 12.34], [5.52, 5.12, 12.05], [2.45, 2.05, 11.33], [13.21, 8.36, 9.91], [7.95, 7.22, 2.13], [10.11, 10.0, 1.17], [1.81, 1.36, 0.98], [10.11, 5.45, 14.39], [4.32, 7.13, 8.52], [13.01, 2.93, 0.72], [2.08, 5.1, 14.09], [13.61, 12.13, 10.87], [2.69, 4.03, 7.88], [1.9, 13.44, 9.22], [1.63, 9.98, 8.65], [7.11, 11.55, 14.49], [4.41, 10.22, 10.99], [1.44, 8.79, 12.62], [4.74, 1.03, 8.5], [7.74, 11.94, 10.6], [1.33, 0.86, 6.15], [10.05, 1.79, 13.76], [14.57, 13.51, 2.52], [9.34, 4.71, 11.1], [10.65, 10.94, 8.5], [4.82, 8.26, 14.56]], "Te": [[5.0, 8.51, 4.05], [1.28, 4.08, 3.42], [10.79, 13.63, 0.0], [1.51, 7.26, 5.68], [5.15, 4.22, 1.17], [11.14, 12.31, 4.31], [7.2, 10.91, 3.73], [7.82, 8.14, 10.36], [13.84, 9.63, 1.83], [13.17, 13.95, 7.42], [4.59, 13.66, 12.12], [4.75, 2.08, 4.68], [8.27, 6.79, 6.04], [11.69, 4.91, 8.2], [13.31, 8.52, 6.08], [7.04, 0.61, 0.55], [10.67, 14.81, 10.46], [14.12, 14.59, 13.41], [3.9, 6.02, 4.71], [14.04, 4.36, 6.91], [3.08, 11.2, 2.13], [6.48, 4.63, 8.06], [8.53, 3.6, 3.06], [12.82, 2.8, 11.37], [11.97, 6.15, 3.05], [10.03, 8.62, 4.91], [10.31, 0.01, 3.73], [13.83, 10.88, 14.27], [2.41, 12.2, 14.55], [0.91, 5.3, 10.85], [8.02, 13.88, 7.28], [6.91, 1.71, 11.35], [4.25, 12.99, 5.66], [8.35, 2.76, 7.26], [1.54, 7.68, 1.85], [5.01, 13.91, 1.71], [13.18, 6.68, 13.96], [12.01, 1.85, 5.01]]}}, "density": {"method": "The volume that VASP's r²SCAN+rVV10 gave after the learned potential's quench.", "known_error": "It was about 4% under the measured density in 32 chalcogenide glasses and films.", "g_per_cm3": 5.28}, "thermal_conductivity": {"method": "Calculated by the harmonic theory of Allen and Feldman, in r²SCAN+rVV10 without spin, by our plane-wave PAW DFT code. That relaxed the cell's atoms again at its volume, to 0.003 eV/Å, and found its force constants by perturbation theory, at 300 eV and Γ. They were interpolated to 4×4×4 wavevectors, with the long-ranged forces of the Born charges. A mode's diffusivity sums its couplings to the others by the heat flux, and we gave that sum's delta function a Gaussian's standard deviation of 0.3 meV, which is four spacings of the lower half of the modes. The modes have Bose–Einstein statistics, and the structure is frozen at every temperature. Anharmonicity, the long free paths of sound waves, any electrons' heat and a film's interfaces are left out.", "known_error": "It usually reads low, and it failed its check on changes. For about 35 chalcogenide glasses and films at room temperature, it gave a median of about 0.75 of the measured value, and 0.6 to 1.15 for eight in ten. Most bulk selenides read about 0.7, as did Ge₂Sb₂Te₅, the best-measured film, while one laboratory's films and two Te-rich glasses mostly read high. It followed the changes among bulk Ge–Ga–Se glasses, but among like tellurides it did worse than assuming none. Other temperatures are unchecked, and many such glasses soften or crystallise below 600 K.", "cautions": ["Some of these results are doubtful; see the notes after them."], "at_300_k_w_per_m_k": 0.147, "along_x_y_and_z_at_300_k_w_per_m_k": [0.163, 0.145, 0.134], "by_temperature_w_per_m_k": {"100 K": 0.138, "150 K": 0.144, "200 K": 0.146, "250 K": 0.147, "300 K": 0.147, "400 K": 0.148, "500 K": 0.148, "600 K": 0.148}, "notes_on_the_results": {"cautions": ["In this cell, some interpolated modes away from Γ are imaginary, and are left out."]}}, "dielectric_response": {"method": "Perturbation theory in r²SCAN+rVV10 by our DFT code, on one shifted k-point, with the ions' part from the harmonic modes at Γ. One soft mode can dominate that part in a cell.", "known_error": "These weren't checked against measurements, and defect levels in a quenched cell's gap can inflate them. In 99 chalcogenide cells the electronic constant was a median 6% above that of a method in VASP, and the static one 9%. In this cell, the program warned that the k-points may be too few for this response.", "electronic_dielectric_constant": 13.9, "static_dielectric_constant": 419.0, "mean_born_charges_e": {"Ge": 2.45, "Sb": 3.31, "Se": -1.97, "Te": -1.23}}, "run_times": ["r²SCAN+rVV10 relaxation, perturbation theory with a field and Allen–Feldman sums in our DFT code (102 atoms): 2,842 s on 16 vCPUs (AMD EPYC)."]}